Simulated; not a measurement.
{"material": "amorphous Zn₅₀Ga₂₃Zr₁₆Al₁₁ oxide", "family": "amorphous oxide semiconductors", "design": {"base": "Zn", "second": "Al", "second_percent": 11, "third": "Ga", "third_percent": 23, "fourth": "Zr", "fourth_percent": 16}, "nominal_atomic_percent": {"Al": 4.72, "Ga": 9.87, "O": 57.08, "Zn": 21.46, "Zr": 6.87}, "method": "The learned potential PET-MAD-S 1.6 cooled 6 melts of about 99 atoms (starting temperature 2800 to 3200 K) at 62 to 71 K/ps, with its pressure corrected to DFT's, to 45% of their starting temperature, and then to 300 K in a few ps. r²SCAN+rVV10 then relaxed each glass's atoms and volume at 0 K. Springs kept the hot anions from pairing. So fast a quench leaves more disorder than a real glass has, and the composition may really crystallise or unmix. VASP then calculated the cells in r²SCAN+rVV10 at one k-point, without spin. A cell counts as relaxed if no force is over 0.15 eV/Å. A learned potential proposes how the ions follow a strain or a field, and directions in which it slides are pinned. That can leave one cell's modulus a fifth too high. The moduli are Voigt's averages, an upper bound. Neighbours are counted within 1.32 times the cation's usual distance to its three nearest anions, and their means are over the cations. The mean bond length averages each kind of bond's median. The formation energy is from the elements' crystals and molecules, whose runs had their own cutoff and k-meshes, with no correction. The electrons' responses are plain r²SCAN's. The spectrum is of independent electrons on a finer mesh, with the empty bands raised by HSE06's shift. Tauc's line is fitted where α is 30,000 to 200,000 per cm, and no gap is given where it ends well below the cells' lowest transitions. The index is at 633 nm, from ε∞ in a finite field, with that spectrum's dispersion.", "check_against_measurements": {"summary": "Against measurements on dense films and bulk glasses of oxides and oxynitrides, this method's mean error, and its root-mean-square error in a change, were: density 1% low and 5% (45 cases); Young's modulus 18% low and 21% (29 cases); index 1% high and 3% (34 cases); dielectric constant κ 3% low and 37% (76 cases); Tauc gap 13% low and 23% (31 cases, and 1 with no value). Over amorphous materials of all sorts, they were 1% high and 2% for 50 bond lengths, and 1% high and 13% for 53 coordination numbers. No formation energy or thermal conductivity was compared.", "properties": {"density": {"bar": "met", "least_change_taken_as_resolved": "12%"}, "Young's modulus": {"bar": "missed, with an error in a change of 21% (23% among films), against a bar of 11% and 64% for predicting no change", "least_change_taken_as_resolved": "26%"}, "refractive index": {"bar": "missed, with an error in a change of 4.1% among films, against a bar of 3.5% and 19% for predicting no change", "least_change_taken_as_resolved": "7%"}, "dielectric constant κ": {"bar": "missed, with an error in a change of 37% (45% among films), against a bar of 15% and 90% for predicting no change", "least_change_taken_as_resolved": "57%"}, "mean bond length": {"bar": "missed, with an error in a change of 2.7% among films, against a bar of 2% and 22% for predicting no change", "least_change_taken_as_resolved": "4%"}, "mean coordination number": {"bar": "missed, with an error in a change of 13% (15% among films), against a bar of 10% and 69% for predicting no change", "least_change_taken_as_resolved": "17%"}}}, "density_g_per_cm3": {"mean": 5.109, "standard_error": 0.04, "cells": 6}, "youngs_modulus_gpa": {"mean": 101.053, "standard_error": 3.028, "cells": 6}, "refractive_index": {"mean": 1.944, "standard_error": 0.009, "cells": 4}, "static_dielectric_constant": {"mean": 14.02, "standard_error": 0.884, "cells": 4}, "mean_coordination": {"mean": 4.567, "standard_error": 0.029, "cells": 6}, "mean_bond_length_angstrom": {"mean": 1.968, "standard_error": 0.004, "cells": 6}, "formation_energy_ev_per_atom": {"mean": -2.285, "standard_error": 0.008, "cells": 6}, "reuss_lower_bound_on_youngs_modulus_gpa": 89.424, "neighbours": {"Al": {"O": {"number": 4.25, "median_distance_angstrom": 1.773}}, "Ga": {"O": {"number": 4.431, "median_distance_angstrom": 1.878}}, "O": {"Al": {"number": 0.352, "median_distance_angstrom": 1.773}, "Ga": {"number": 0.76, "median_distance_angstrom": 1.878}, "Zn": {"number": 1.592, "median_distance_angstrom": 1.987}, "Zr": {"number": 0.728, "median_distance_angstrom": 2.115}}, "Zn": {"O": {"number": 4.236, "median_distance_angstrom": 1.987}}, "Zr": {"O": {"number": 6.0, "median_distance_angstrom": 2.115}}}, "notes_on_the_results": {"remarks": ["HSE06's highest filled and lowest empty levels at Γ, which may be a defect's, lie 3.80, 3.81, 3.73, 3.77 eV apart in the cells. It puts the six levels on each side of the gap 1.29 eV further apart, on average, than r²SCAN does.", "No Tauc gap is given, since the fitted line ends below the cells' lowest transitions.", "The cells' own indices are 1.965, 1.953, 1.929, 1.927, and those cells' mean density is 5.093 g/cm³."]}, "run_times": ["melt and quench on the learned potential PET-MAD-S 1.6 (with VASP's single points, to correct its pressure), 6 runs (98 to 102 atoms): 2,229 to 4,253 s each on 16 vCPUs (AMD EPYC, Intel Xeon).", "r²SCAN+rVV10 relaxation in VASP, 6 runs (98 to 102 atoms): 462 to 1,704 s each on 16 vCPUs (AMD EPYC, Intel Xeon).", "r²SCAN response to a field in VASP, 4 runs (98 to 102 atoms): 1,896 to 3,205 s each on 16 vCPUs (AMD EPYC).", "r²SCAN+rVV10 force constants in VASP, 4 runs (98 to 102 atoms): 1,311 to 3,111 s each on 16 vCPUs (AMD EPYC).", "r²SCAN+rVV10 elastic constants in VASP, 6 runs (98 to 102 atoms): 2,142 to 3,179 s each on 16 vCPUs (AMD EPYC).", "HSE06 levels in VASP, 4 runs (98 to 102 atoms): 279 to 417 s each on 16 vCPUs (AMD EPYC, Intel Xeon).", "r²SCAN optical spectrum in VASP, 4 runs (98 to 102 atoms): 1,220 to 2,625 s each on 16 vCPUs (AMD EPYC, Intel Xeon)."]}